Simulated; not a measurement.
{"formula": "CsGdS2", "space_group": "R-3m", "property": "altermagnetism and spin splitting", "method": {"name": "r²SCAN+rVV10", "program": "dft", "known_error": "Its classing of a given order agreed with a second analysis for all 137 antiferromagnets in our tests, so it is as sure as the calculated order and structure."}, "notes": ["These values belong to the calculated collinear order, which may well not be the real one, and another order would have others.", "The remaining notes are on the crystal's structure and ground state.", "The gap in r²SCAN+rVV10 is typically 20 to 30% too narrow, by our tests.", "r²SCAN+rVV10 can choose the wrong magnetic order, or give one to a crystal that really has none."], "structure": {"cell": {"a": 4.106, "c": 24.085}, "sites": [["Cs", "3a", 0, 0, 0], ["Gd", "3b", 0, 0, 0.5], ["S", "6c", 0, 0, 0.2281]], "relaxed_in": "r²SCAN+rVV10", "starting_structure": "a measured one from the Crystallography Open Database"}, "values": {"is_altermagnet": false, "largest_spin_moment_within_a_sphere_μB": 6.97}, "ground_state": {"method": "r²SCAN+rVV10", "program": "dft", "energy_above_hull_meV_per_atom": 0, "magnetic_order": "antiferromagnetic"}, "notes_on_the_results": {"notes": ["In the calculated order, spins are opposed in 2/3 of the Gd–Gd pairs at 4.11 Å. The real crystal's pattern can be another.", "It isn't an altermagnet, since a translation takes one spin's atoms to the other's, which makes the two spins' bands the same at every k-point. None of the orders that were searched is one."]}}